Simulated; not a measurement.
{"step": "AlH2I* → AlH2* + I*", "face": "Ni₂Al₃(10-11)", "about": "Part of a network of reactions for the thermal atomic layer deposition of Ni2Al3 on itself. The slab was cut from the crystal at rev-vdW-DF2's lattice (a = 4.023, c = 4.895 Å), and is 8.5 Å thick, with its lowest 56% of atoms held and Al outermost. In rev-vdW-DF2 it had the lowest surface energy of 27 endings of 9 low-index faces that aren't polar, each in its smallest cell, at chemical potentials midway between those of the film's equilibria with its two neighbouring solids. In rev-vdW-DF2's tests of this slab with Cl, CO and an adatom, a finer k-mesh than the energies' moved an energy of adsorption by up to 0.01 eV (0.9%), a wider cell (where the site was the same) by 0.01 eV (0.9%), and more held layers by 0.04 eV (2.9%), where the percentages are of those energies' mean size.", "method": "Plane-wave PAW DFT in our DFT code. rev-vdW-DF2 made the structures and vibrations, from starts that learned potentials proposed, and r²SCAN+rVV10, optB88-vdW and RPBE are single points on those structures. optB88-vdW is close kin to rev-vdW-DF2, so their agreement shows little, and RPBE has no dispersion, so it binds large fragments too weakly. A star marks what is adsorbed. Each fragment is alone in its cell on a clean face, where a film that grows is crowded and rough. Energies are electronic, with no zero-point energy unless they say so. The slab is Al60Ni30, with its lowest 50 atoms held, in a cell of 1.21 nm² by 25 Å, with a dipole correction. Its k-mesh is 2×2 shifted for structures and 3×3 for energies, which are extrapolated from a Gaussian smearing of 0.2 eV. Each energy had a search for lower electronic states. rev-vdW-DF2's also tested for a magnet, and the other methods have spin only where it found one. Wavenumbers are with the slab held still, so by the reduced mass the stretch of a bond to one of its atoms is too low, by up to about half where that atom is much the lighter. Reactants and products are each at their lowest found, and apart, from runs that aren't among those timed here. Free molecules and solids were relaxed in rev-vdW-DF2 too, in cells and meshes of their own, and each method has one cutoff for them and the slab. Atoms count as bonded within 1.22 times the sum of their covalent radii plus 0.1 Å, and hollows of different stacking aren't told apart.", "search": "The learned potential PET-MAD began 18 scans and 40 guesses with the bonds half made, and refined the lowest, which it also tried at 24 other places. Another learned potential climbed from 32 copies of the lowest tops. DFT tried 3 of the lowest paths, and a lower one may exist. Moves between sites and conformers are taken to be faster than the step. One calculator jumped between all these structures, which is the likely cause of any warning on its trajectory's energy.", "known_errors": ["Against 15 barriers of small molecules on Ru, Rh, Ir and NiAl, derived from measurements (three are those of functionals that match molecular beams, one of them RPBE), the mean absolute error was 0.41 eV (46% of the mean size) in rev-vdW-DF2, 0.50 (55%) in r²SCAN+rVV10, 0.35 (39%) in optB88-vdW and 0.16 (18%) in RPBE. On average rev-vdW-DF2 put the 7 from the gas 0.56 eV (77%) too low, the 5 splittings on the surface 0.29 eV (31%) too low and the 3 recombinations 0.28 eV (22%) too high. In rev-vdW-DF2, 29 differences between them of over 0.2 eV (0.87 on average) were 58% off, and 86% had the right sign. So rev-vdW-DF2 missed our pass mark (0.2 eV and 25%, with differences under 50% off and 85% right in sign). RPBE met it. Trends between faces are barely tested. No measured case had a halogen, a precursor or a large ligand, or was on Mo or a silicide.", "In all 26 whole reactions that were checked against tabulated enthalpies (of metal halides, carbonyls and RuO₄), all four methods put the way from the gaseous precursor to the film too far uphill, by a mean 1.6 to 1.9 eV a molecule (47% to 57% of the mean size). Their spread doesn't show this error, and how it's shared among the steps is unknown.", "A random 162 steps were searched again on PET-MAD alone, about three times as hard and from another seed. In rev-vdW-DF2 its top was over 0.1 eV lower (about 14% of a typical barrier) in 24, and that much higher in 11. Only 10 of the lower ones were converged saddles that lead to the products, and those were at most 0.5 eV lower.", "As a test of the program alone, VASP made r²SCAN+rVV10 single points on the same structures for 1099 steps of smaller fragments without spin. Its barriers differed from our DFT code's by a mean 0.004 eV (0.6% of their mean size), and by at most 0.03."], "outcome": "The top is a saddle that was converged on DFT's forces, with a negative curvature along its mode. DFT relaxations from its two sides gave the structures before and after it. Those could stop at 0.05 eV/Å, so either may be a shelf and no true minimum.", "top_above_the_reactants_eV": {"rev-vdW-DF2": 0.2, "r²SCAN+rVV10": 0.16, "optB88-vdW": 0.24, "RPBE": 0.24, "range": "0.08 eV, 38% of their mean size (0.08 eV without RPBE)"}, "top_above_the_free_molecule_eV": {"rev-vdW-DF2": -2.32, "r²SCAN+rVV10": -2.51, "optB88-vdW": -2.31, "RPBE": -1.69, "range": "0.82 eV, 37% of their mean size (0.20 eV without RPBE)", "signs": "agree"}, "reaction_energy_eV": {"rev-vdW-DF2": -0.21, "r²SCAN+rVV10": -0.28, "optB88-vdW": -0.14, "RPBE": -0.18, "range": "0.14 eV, 69% of their mean size (0.14 eV without RPBE)", "signs": "agree"}, "rates": {"about": "By transition-state theory, at kT/h over the highest in free energy of the top and the two sides, with no tunnelling, diffusion or count of equivalent paths. Where two fragments meet, a constant is per site, and is to be multiplied by both coverages. The adsorbate's atoms vibrate harmonically on a rigid slab, with imaginary modes and those under 50 cm⁻¹ raised to that, which understates the entropy of what is loosely bound.", "°C": [200, 300, 400], "forward": {"rev-vdW-DF2_zero_point_change_to_the_top_eV": -0.01, "rev-vdW-DF2_prefactor_over_the_top_at_300_°C_per_s": "4.1e+12", "log10_rate_constant_per_s": {"rev-vdW-DF2": [10.5, 10.9, 11.2], "r²SCAN+rVV10": [11.0, 11.3, 11.5], "optB88-vdW": [10.1, 10.5, 10.9], "RPBE": [10.1, 10.5, 10.9], "range": [0.9, 0.8, 0.6], "range_without_RPBE": [0.9, 0.8, 0.6]}}, "backward": {"rev-vdW-DF2_zero_point_change_to_the_top_eV": -0.01, "rev-vdW-DF2_prefactor_over_the_top_at_300_°C_per_s": "5.0e+12", "log10_rate_constant_per_s": {"rev-vdW-DF2": [8.4, 9.2, 9.8], "r²SCAN+rVV10": [8.1, 9.0, 9.6], "optB88-vdW": [8.7, 9.4, 9.9], "RPBE": [8.3, 9.1, 9.7], "range": [0.6, 0.4, 0.3], "range_without_RPBE": [0.6, 0.4, 0.3]}}, "from_the_gas": {"about": "Of an ideal gas that is trapped at every collision, and then either leaves or takes this step, on 15 sites a nm².", "collisions_per_site_and_s_at_10_Pa": [6500.0, 5900.0, 5400.0], "log10_chance_per_collision": {"rev-vdW-DF2": [0.0, 0.0, 0.0], "r²SCAN+rVV10": [0.0, 0.0, 0.0], "optB88-vdW": [0.0, 0.0, 0.0], "RPBE": [0.0, 0.0, 0.0], "range": [0.0, 0.0, 0.0], "range_without_RPBE": [0.0, 0.0, 0.0]}}}, "in_rev-vdW-DF2": {"apart": {"AlH2I*": "Al to 2 Al; H to 1 Al; I to 1 Al", "AlH2*": "Al to 4 Al; H to 1 Al (×2)", "I*": "I to 2 Al"}, "along_the_path": {"before": {"eV_against_the_top_on_the_structures_mesh": -0.04, "parting_Al1–I4_Å": 2.83, "bonded": "Al to 2 Al; H to 1 Al; I to 2 Al"}, "top": {"eV_against_the_top_on_the_structures_mesh": 0.0, "parting_Al1–I4_Å": 3.22, "bonded": "Al to 2 Al; H to 1 Al; I to 2 Al"}, "after": {"eV_against_the_top_on_the_structures_mesh": -0.19, "parting_Al1–I4_Å": 4.28, "bonded": "Al to 4 Al; H to 1 Al; I to 2 Al"}}, "at_the_top": {"bonds_to_the_slab_Å": {"Al1–Al(s)": [2.53, 2.71], "H2–Al(s)": [1.73], "I4–Al(s)": [2.88, 2.93]}, "own_bonds_Å": {"Al1–H2": 1.75, "Al1–H3": 1.59, "Al1–I4": 3.22}, "bader_charge_e": -1.38, "bader_charges_e": {"Al1": 0.88, "H2": -0.87, "H3": -0.69, "I4": -0.7}, "work_function_eV": {"clean": 3.87, "with_it": 4.21}, "largest_move_of_a_slab_atom_Å": 0.22, "wavenumbers_cm-1": "74i 34 50 95 165 261 360 418 568 1208 1391 1842", "structure_Å": "Al1 0.00 0.00 2.18; H2 -1.52 -0.75 1.75; H3 -0.27 0.65 3.61; I4 0.55 -3.15 2.60; Al(s) 1.31 -0.18 0.02; Al(s) -1.48 -0.69 0.02; Al(s) -0.87 -3.64 0.08; Al(s) 1.92 -2.79 0.09"}}, "notes": ["No barrier was sought between the gas and its adsorbed state."], "run_times": ["a search for a fragment's poses with the learned potential PET-MAD (94 atoms): 162 s on 16 vCPUs (AMD EPYC).", "a search for a step's saddles with the learned potential PET-MAD (94 atoms): 434 s on 16 vCPUs (AMD EPYC).", "rev-vdW-DF2 search for a saddle and its ends in our DFT code, with the learned potential PET-MAD choosing the steps (94 atoms): 1,093 s on 16 vCPUs (Intel Xeon).", "rev-vdW-DF2 relaxation of a slab in our DFT code (90 atoms): 31 s on 16 vCPUs (AMD EPYC).", "rev-vdW-DF2 single point on a slab in our DFT code, with a search for lower electronic states, 3 runs (90 to 94 atoms): 43 to 650 s each on 16 vCPUs (AMD EPYC, Intel Xeon).", "r²SCAN+rVV10 single point on a slab in our DFT code, with a search for lower electronic states, 2 runs (90 to 94 atoms): 135 to 143 s each on 16 vCPUs (AMD EPYC).", "optB88-vdW single point on a slab in our DFT code, with a search for lower electronic states, 2 runs (90 to 94 atoms): 32 to 90 s each on 16 vCPUs (AMD EPYC, Intel Xeon).", "RPBE single point on a slab in our DFT code, with a search for lower electronic states, 2 runs (90 to 94 atoms): 41 to 42 s each on 16 vCPUs (AMD EPYC).", "searches for saddles and their ends with a learned potential, and not DFT (94 atoms): 8 s on one shared H100.", "rev-vdW-DF2 force constants of an adsorbate by finite differences in our DFT code (94 atoms): 959 s on 16 vCPUs (Intel Xeon)."]}